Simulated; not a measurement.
{"formula": "C16H8O10V2", "space_group": "I4_122", "property": "magnetic ground state among collinear orders", "method": {"name": "r²SCAN+rVV10", "program": "dft", "known_error": "On insulators without a U in our tests, it told rightly whether a magnet has a net moment or is an antiferromagnet in 124 of 135, missed measured ordered moments by 0.4 μB on average, and gave an order to 9 of 22 that really have none. Its competing phases and elements may have used any of our builds. Put on one zero, their energies agreed within 0.13 meV per atom in nine of ten, but about one magnetic run in fifty ended in another state."}, "notes": ["The moments are spins alone, and a site's is that within a sphere whose radius is about 0.4 of its atom's shortest bond.", "Without a U, the gap in r²SCAN+rVV10 of a compound with moments on an open d shell can be several times too narrow."], "caution": "Some of these results are doubtful; see the notes after them.", "values": {"magnetic_order": "antiferromagnetic", "kind_of_order_is_decided_in_this_method": true, "net_moment_μB_per_formula_unit": 0.0, "site_moments_μB": {"V": [1.47, -1.47]}, "list_of_orders": [{"order": "spins opposed in all of the V–V pairs at 3.53 Å and all at 8.11 Å", "energy_meV_per_magnetic_atom": -24}, {"order": "the ground state's order (spins opposed in all of the V–V pairs at 3.53 Å and none at 8.11 Å)", "energy_meV_per_magnetic_atom": -24}, {"order": "spins opposed in half of the V–V pairs at 3.53 Å and all at 8.11 Å", "energy_meV_per_magnetic_atom": -11.9}, {"order": "spins opposed in half of the V–V pairs at 3.53 Å and half at 8.11 Å", "energy_meV_per_magnetic_atom": -11.8}, {"order": "parallel spins", "energy_meV_per_magnetic_atom": 0}]}, "structure": {"cell": {"a": 15.106, "c": 12.076}, "sites": [["V", "8e", 0.1896, 0.8104, 0], ["H", "8c", 0, 0, 0.1165], ["H", "8f", 0.6874, 0.25, 0.125], ["H", "16g", 0.0664, 0.6258, 0.8276], ["C", "8c", 0, 0, 0.2061], ["C", "8c", 0, 0, 0.439], ["C", "16g", 0.0382, 0.5695, 0.8703], ["C", "16g", 0.0403, 0.5684, 0.9856], ["C", "16g", 0.0886, 0.64, 0.0449], ["O", "8f", 0.7512, 0.25, 0.125], ["O", "16g", 0.103, 0.7108, -0.0078], ["O", "16g", 0.1138, 0.6234, 0.1423]], "relaxed_in": "r²SCAN+rVV10", "starting_structure": "a measured one from the Crystallography Open Database"}, "ground_state": {"method": "r²SCAN+rVV10", "program": "dft", "energy_above_hull_meV_per_atom": 175}, "notes_on_the_results": {"notes": ["By their coarse meshes of k-points, the list's energies can be several meV off.", "Spins are opposed in all of the V–V pairs at 3.53 Å. The spins form alternating (001) layers, 3.0 Å apart.", "This is the lowest state found from eight collinear starts. The list's distances and energies, per V, are from rougher runs with fewer k-points, on the structure relaxed from parallel spins. With the two compared states relaxed and with the full k-points, this state lies 26 meV per V below parallel spins. The list leaves out further states, from +0.3 up."]}}